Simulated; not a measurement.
{"fragment": "SiCl4", "formula": "SiCl4", "covered_by": "CH2CHCH2*, 6 in the cell, or 5.2 a nm²", "face": "NiSi₂(111)", "about": "Part of a network of reactions for the thermal atomic layer deposition of NiSi2 on itself. The slab was cut from the crystal at rev-vdW-DF2's lattice (a = 5.437 Å), and is 10.9 Å thick, with its lowest 50% of atoms held and Si outermost. In rev-vdW-DF2 it had the lowest surface energy of 18 endings of 9 low-index faces that aren't polar, each in its smallest cell, at chemical potentials midway between those of the film's equilibria with its two neighbouring solids. In rev-vdW-DF2's tests of this slab with Cl, CO and an adatom, a finer k-mesh than the energies' moved an energy of adsorption by up to 0.02 eV (2.5%), a wider cell (where the site was the same) by 0.009 eV (1.1%), and more held layers by 0.01 eV (1.2%), where the percentages are of those energies' mean size.", "method": "Plane-wave PAW DFT in our DFT code. rev-vdW-DF2 made the structures and vibrations, from starts that learned potentials proposed, and r²SCAN+rVV10, optB88-vdW and RPBE are single points on those structures. optB88-vdW is close kin to rev-vdW-DF2, so their agreement shows little. RPBE has no dispersion, so it binds large fragments too weakly, to the slab and to each other. A star marks what is adsorbed. Energies are electronic, with no zero-point energy unless they say so. PET-MAD ran with D3 dispersion. The slab is Ni36Si72, with its lowest 54 atoms held, in a cell of 1.15 nm² by 32.5 Å, with a dipole correction. Its k-mesh is 2×2 shifted for structures and 3×3 shifted for energies, which are extrapolated from a Gaussian smearing of 0.2 eV. Each energy had a search for lower electronic states. rev-vdW-DF2's also tested for a magnet, and the other methods have spin only where it found one. In a bond or a structure the slab's atoms are marked (s) and the layer's (l), and z is from the slab's highest atom under the layer alone. Atoms count as bonded within 1.22 times the sum of their covalent radii plus 0.1 Å, and hollows of different stacking aren't told apart. Wavenumbers are with the slab held still, so by the reduced mass the stretch of a bond to one of its atoms is too low, by up to about half where that atom is much the lighter. The layer is held still too, so the stretch of a heavy atom's bond to one of its light atoms can be several times too low. The layer's copies are spectators, and whatever the equation names is added to them. Every structure has that same count, which stay whole on the slab but are arranged anew, and its energy is taken against the layer alone, as its own search arranged it, which needn't be the lowest way. What is added can squeeze the spectators into the rest of a small cell, which can cost more than on a wide face at this coverage. Only a metal atom that is added, bare or in a complex, may bond to spectators, and not if one of its ligands is their like. Any other bond to one counts as another species, and so as another step. Whether such a layer would form, or last at a process's temperature, isn't tested here.", "the_layer_alone_in_rev-vdW-DF2": {"copies_by_their_bonds": {"C to 1 Si": 4, "C to 1 Si (×3)": 2}, "it_rebuilds_the_face": "It moves atoms of the slab by up to about 0.9 Å."}, "known_errors": ["Against 9 binding energies of H, O and small molecules on Ru, Rh and Ir, derived from measurements, the mean absolute error was 0.33 eV (29% of the mean size) in rev-vdW-DF2, 0.49 (43%) in r²SCAN+rVV10, 0.33 (29%) in optB88-vdW and 0.29 (25%) in RPBE. In rev-vdW-DF2, all of them were too strong. RPBE's error is mostly that of NH₃ and two alkanes, which it binds too weakly or not at all. In rev-vdW-DF2, 7 differences between them of over 0.2 eV (0.61 on average) were 25% off, and 100% had the right sign. So rev-vdW-DF2 missed our pass mark (0.2 eV and 25%, with differences under 50% off and 85% right in sign). Trends between faces are barely tested. No measured case had a halogen, a precursor or a large ligand, or was on Mo or a compound.", "That check is of clean faces. Among spectators only two values were checked, water's binding among O on Ru and CO's barrier to burning among O on Rh (with 0.44 of a layer, against the measured 0.5), and the mean absolute error was 0.18 eV (20% of the mean size) in rev-vdW-DF2, 0.33 (37%) in r²SCAN+rVV10, 0.18 (21%) in optB88-vdW and 0.27 (30%) in RPBE. These are too few for a pass.", "A lower arrangement may exist. A fragment that is no step's reactant has seldom had such a start.", "Of 161 random states and tops on covered faces, a search twice as long from another seed found one lower by over 0.1 eV for 29 (18%), by 1.12 eV at most, and only a higher one for 25. It found one for 1 of the 2 that had none.", "In 14 random cases with no spin in the narrower cells, VASP's r²SCAN+rVV10 gave the saddles' heights over their two ends within 0.008 eV of this program's on average (1.0% of their mean size), and 0.04 eV at worst."], "search": "The learned potential PET-MAD relaxed 112 starts, and then 64 changes to the lowest. The starts brought the free molecule down onto the layer or into a hole in it, or took its poses from the clean face, so a lower form may lie behind a barrier. Some were set aside, as two spectators came within bonding distance (2 starts); it bonded to a spectator (2 starts); a spectator broke up (1 start); one of the slab's atoms left its site (1 start). Another learned potential relaxed the lowest again. DFT relaxed 6 of the proposed structures.", "reaction": "SiCl4(g) → SiCl4*", "its_energy_eV": {"covered": {"rev-vdW-DF2": -0.46, "r²SCAN+rVV10": -0.6, "optB88-vdW": -0.55, "RPBE": 0.56, "range": "1.16 eV, 214% of their mean size (0.14 eV without RPBE)", "signs": "differ, but only by RPBE's"}, "clean": {"rev-vdW-DF2": -0.4, "r²SCAN+rVV10": -0.42, "optB88-vdW": -0.52, "RPBE": 0.23}}, "rise_from_the_clean_face_eV": {"rev-vdW-DF2": -0.06, "r²SCAN+rVV10": -0.17, "optB88-vdW": -0.03, "RPBE": 0.33, "range": "0.50 eV, 339% of their mean size (0.14 eV without RPBE)", "signs": "differ, but only by RPBE's"}, "in_rev-vdW-DF2": {"bonded": "it lies clear of the slab", "bonded_on_the_clean_face": "no bond to the slab", "bonds_to_the_slab_Å": "none, and the nearest contact is 4.99 Å", "own_bonds_Å": {"Cl1–Si2": 2.04, "Si2–Cl3": 2.04, "Si2–Cl4": 2.04, "Si2–Cl5": 2.04}, "bader_charge_e": -0.01, "bader_charges_e": {"Cl1": -0.72, "Si2": 2.87, "Cl3": -0.72, "Cl4": -0.72, "Cl5": -0.72}, "work_function_eV": {"the_layer_alone": 3.99, "with_it": 3.94}, "wavenumbers_cm-1": "14 18 24 28 38 52 141 141 206 207 209 394 580 585 589", "to_the_nearest_spectators_Å": ["Cl3–H(l) 2.82", "Cl5–H(l) 3.06", "Cl3–H(l) 3.16"], "structure_Å": "Cl1 0.00 0.00 6.60; Si2 -1.53 -0.06 5.25; Cl3 -1.38 1.55 4.01; Cl4 -3.31 0.03 6.24; Cl5 -1.44 -1.80 4.20; H(l) -1.98 -0.14 1.82; H(l) 0.00 -2.87 1.73; H(l) 0.62 1.00 1.63"}, "doubts": ["Some of these results are doubtful; see the notes after them."], "notes_on_the_results": {"doubts": ["SiCl4*, with the layer, moves an atom of the slab by about 1.16 Å, so it doesn't simply lie on the face as that was cut."]}, "run_times": ["a search for a fragment's layers with the learned potential PET-MAD (196 atoms): 9,263 s on 16 vCPUs (AMD EPYC).", "anneals by molecular dynamics, and relaxations with a learned potential, and not DFT (156 atoms): 119 s on one shared H100.", "relaxations with a learned potential, and not DFT, 2 runs (156 to 161 atoms): 1 to 4 s each on one shared H100.", "rev-vdW-DF2 relaxation of a slab in our DFT code, 11 runs (156 to 161 atoms): 159 to 836 s each on 16 vCPUs (AMD EPYC, Intel Xeon).", "rev-vdW-DF2 single point on a slab in our DFT code, with a search for lower electronic states, 4 runs (156 to 161 atoms): 42 to 601 s each on 16 vCPUs (AMD EPYC, Intel Xeon).", "a search for a fragment's poses with the learned potential PET-MAD (113 atoms): 900 s on 16 vCPUs (AMD EPYC).", "a search for a fragment's poses among spectators with the learned potential PET-MAD (161 atoms): 1,676 s on 16 vCPUs (AMD EPYC).", "r²SCAN+rVV10 single point on a slab in our DFT code, with a search for lower electronic states, 2 runs (156 to 161 atoms): 378 to 789 s each on 16 vCPUs (Intel Xeon).", "optB88-vdW single point on a slab in our DFT code, with a search for lower electronic states, 2 runs (156 to 161 atoms): 112 to 188 s each on 16 vCPUs (Intel Xeon).", "RPBE single point on a slab in our DFT code, with a search for lower electronic states, 2 runs (156 to 161 atoms): 65 to 71 s each on 16 vCPUs (AMD EPYC).", "rev-vdW-DF2 force constants of an adsorbate by finite differences in our DFT code (161 atoms): 708 s on 16 vCPUs (AMD EPYC)."]}